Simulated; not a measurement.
{"formula": "Ni2TiAl", "space_group": "Fm-3m", "property": "relaxed structure and ground state", "method": {"name": "revPBE+D3", "program": "dft", "in_general": "The crystal is relaxed with density functional theory in a plane-wave PAW code, using revPBE+D3, with spin. That is revPBE, a GGA functional, with the D3(BJ) correction for dispersion forces. DFT starts from a learned potential's guess (PET-MAD or PET-OMat) where that lies near the starting structure, and from the starting structure too where the guess goes far. A few collinear magnetic orders are tried wherever a moment survives, and the relaxation keeps the starting symmetry unless such an order lowers it. All this is at 0 K, for perfectly ordered crystals, without zero-point energy, spin–orbit coupling or a Hubbard U."}, "values": {"volume_Å3_per_atom": 12.12, "density_g_per_cm3": 6.58, "formation_energy_eV_per_atom": -0.664, "band_gap_eV": 0.0, "magnetic_order": "none"}, "structure": {"cell": {"a": 5.788}, "sites": [["Ni", "8c", 0.25, 0.25, 0.25], ["Ti", "4a", 0, 0, 0], ["Al", "4b", 0.5, 0.5, 0.5]], "relaxed_in": "revPBE+D3", "starting_structure": "a calculated one from the Materials Project", "before_relaxation": {"space_group": "Fm-3m", "cell": {"a": 5.845}, "sites": [["Ni", "8c", 0.25, 0.25, 0.25], ["Ti", "4a", 0, 0, 0], ["Al", "4b", 0.5, 0.5, 0.5]]}}, "notes_on_the_results": {"notes": ["Relaxed Ni₂TiAl: space group Fm-3m, 4 atoms in the primitive cell, 12.12 Å³ per atom, 6.58 g/cm³", "Neighbours: Ni has 4 Al at 2.51 Å, 4 Ti at 2.51 Å and 6 Ni at 2.89 Å. Ti has 8 Ni at 2.51 Å and 6 Al at 2.89 Å. Al has 8 Ni at 2.51 Å and 6 Ti at 2.89 Å.", "Formation energy: −0.664 eV per atom, from ferromagnetic fcc Ni (space group Fm-3m), ω-Ti (space group P6/mmm; revPBE+D3 puts this form 19 meV per atom lower than hcp Ti) and fcc Al (space group Fm-3m).", "Magnetism: no moments. No lower state came from starting with parallel or opposed spins.", "Band gap (revPBE+D3): none, so it is a metal. The density of states at the Fermi level, averaged over about 0.1 eV, is 0.87 per eV per atom."]}, "run_times": {"this_calculation": ["revPBE+D3 single point, 16 runs: from 3 s (4 atoms, 9×9×9 k-mesh, light settings) to 11 s (8 atoms, 432 k-points, spin-polarised, light settings) on 4 vCPUs, summing to 98 s.", "revPBE+D3 relaxation, 2 runs (4 atoms): 6 s (16×16×16 k-mesh, 4 steps) and 7 s (9×9×9 k-mesh, 6 steps) on 4 vCPUs.", "revPBE+D3 single point with band energies (4 atoms, 1,024 k-points, bands at 145 k-points): 4 s on 4 vCPUs (AMD EPYC).", "s-dftd3, D3 dispersion energies at several volumes (4 atoms): 2 s on 4 vCPUs (Intel Xeon).", "Together these used 7.8 vCPU-minutes."]}}